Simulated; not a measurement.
{"formula": "Pu2SiO5", "space_group": "C2/c", "property": "relaxed structure and formation energy", "method": {"name": "r²SCAN+U (U = 1 eV on Pu)", "program": "dft", "known_error": "On 18 oxides and halides of Np and Pu in our tests, each left out of the fit of its elements' energies, it missed measured formation enthalpies by 0.04 eV per atom on average, but, partly against estimated enthalpies, it put some halides 0.05 to 0.27 too low."}, "notes": ["A learned potential took the relaxation's first steps, and DFT finished it. No distortion of lower symmetry was looked for, except any that an order of spins or orbitals brings, so the crystal may be unstable against one.", "The values with spin–orbit coupling rest on a further run, with no atom moved and the spins started along c. All the others leave it out.", "The hull is built from a list of measured and predicted phases of these elements, in the same method. Most of those were relaxed by a learned potential and then loosely by DFT, which in a few left the potential's cell as it was.", "The energies of the metals with a U, and of O₂, F₂ and Cl₂, each have a shift that is fitted to measured formation enthalpies.", "The density takes Pu's mass number as 244.", "A label such as Pu1 counts that element's sites, in the structure's order.", "The formation energy is relative to Pu's fitted energy, diamond Si and O₂'s fitted energy.", "Our list of phases has no other structure of this formula, so none was compared.", "The moments on plutonium are the spins alone, without the orbital moment, which opposes the spin and is usually as large or larger. The real moments on plutonium, and their order, may be quite different, or they may vanish. With five 5f electrons plutonium's real moment is about 1 μB at most, and with six it is zero, so a larger spin here doesn't mean a larger real moment.", "Plutonium has no stable isotope, so this crystal is radioactive.", "The formation energy isn't corrected for spin–orbit coupling.", "In our tests on NpO₂ and PuO₂, the gap in r²SCAN+U was 0.9 to 1.4 eV too narrow (against the measured gaps in McCleskey et al., J. Appl. Phys. 113, 013515, 2013).", "With spin–orbit coupling a gap in r²SCAN+U is usually too narrow, so it needn't be nearer the real one than the gap without.", "r²SCAN+U can choose the wrong magnetic order, or give one to a crystal that really has none."], "caution": "Some of these results are doubtful; see the notes after them.", "structure": {"cell": {"a": 14.708, "b": 7.058, "c": 10.894, "beta": 121.87}, "sites": [["Pu", "8f", 0.0372, 0.2486, 0.4729], ["Pu", "8f", 0.1496, 0.0988, 0.8423], ["Si", "8f", 0.1803, 0.4171, 0.3047], ["O", "8f", 0.0123, 0.082, 0.8888], ["O", "8f", 0.0989, 0.4863, 0.1379], ["O", "8f", 0.1223, 0.2309, 0.3245], ["O", "8f", 0.1936, 0.4199, 0.9193], ["O", "8f", 0.2029, 0.1365, 0.6673]], "relaxed_in": "r²SCAN+U (U = 1 eV on Pu)", "before_relaxation": {"source": "a guess, made by putting other elements into another crystal's structure, and relaxing or resizing it with learned potentials", "space_group": "C2/c", "cell": {"a": 14.807, "b": 7.006, "c": 10.849, "beta": 121.93}, "sites": [["Pu", "8f", 0.0393, 0.2461, 0.4723], ["Pu", "8f", 0.1465, 0.1068, 0.8403], ["Si", "8f", 0.1803, 0.4145, 0.303], ["O", "8f", 0.0138, 0.0884, 0.892], ["O", "8f", 0.095, 0.4902, 0.1386], ["O", "8f", 0.1218, 0.2281, 0.3239], ["O", "8f", 0.1996, 0.4242, 0.9231], ["O", "8f", 0.2062, 0.1433, 0.6763]]}}, "values": {"formation_energy_eV_per_atom": -3.453, "energy_above_hull_meV_per_atom": 0, "band_gap_eV": 1.68, "gap_is_direct": true, "least_direct_gap_eV": 1.68, "density_g_per_cm3": 8.25, "volume_Å3_per_atom": 15.01, "magnetic_order": "antiferromagnetic", "kind_of_order_is_decided_in_this_method": true, "net_moment_μB_per_formula_unit": 0.0, "band_gap_with_spin_orbit_eV": 1.49, "dimensions_of_bonding": 3, "is_polar": false, "nearest_neighbours_Å": {"Si–O": 1.62, "Pu–O": 2.31}, "neighbours": {"Pu1": "7 O (6 at 2.31 to 2.52 and 1 at 2.83 Å)", "Pu2": "6 O at 2.33 to 2.43 Å", "Si": "4 O (1 at 1.62, 1 at 1.63 and 2 at 1.64 Å) [SiO₄ tetrahedron, angles 105 to 111°]", "O1": "4 Pu at 2.31 to 2.46 Å", "O2, O4 and O5": "1 Si at 1.62 to 1.64 Å and 2 Pu at 2.37 to 2.43 Å", "O3": "1 Si at 1.64 Å and 3 Pu (1 at 2.35, 1 at 2.52 and 1 at 2.83 Å)"}, "shortest_distances_of_other_pairs_Å": {"Pu–Si": 3.25, "Pu–Pu": 3.61}, "lowest_mixture_of_other_formulas": [{"formula": "Pu2Si2O7", "space_group": "P2_1/m", "share_of_atoms": 0.688, "formation_energy_eV_per_atom": -3.396, "structure_is_by_analogy": true}, {"formula": "Pu2O3", "space_group": "Ia-3", "share_of_atoms": 0.312, "formation_energy_eV_per_atom": -3.512, "structure_is_from": "the Materials Project"}], "energy_above_that_mixture_meV_per_atom": -21}, "notes_on_the_results": {"notes": ["Through its 7 O, Pu1 shares edges with 6 Pu and 1 Si, and corners with 1 Pu and 3 Si. Through its 6 O, Pu2 shares edges with 5 Pu, and corners with 1 Pu (Pu–O–Pu 136°) and 4 Si. Through its 4 O, Si shares an edge with 1 Pu, and corners with 7 Pu.", "The relaxed crystal is itself among the listed phases, one built by analogy with a form of Y₂SiO₅.", "Occupations of the f shells' natural orbitals, out of 1 for each spin, with U = 1 eV on Pu: Pu1, majority 0.99 × 4, 0.98, 0.06, 0.05 and minority 0.04 × 2, 0.03, 0.02 × 2, 0.01 × 2; Pu2, majority 0.99 × 5, 0.07, 0.06 and minority 0.05, 0.04 × 2, 0.02 × 2, 0.01, 0.00. These 5f orbitals are found without spin–orbit coupling, which would mix them, so the real states are combinations of them.", "The electrons with a U may settle in several states, and this is the lowest that a search found in this cell.", "The band gap is direct, at Γ.", "Its band edges weren't searched for again with spin–orbit coupling, so its gap with that may be too wide."]}, "run_times": {"relaxation_and_ground_state": ["The learned potential PET-OMat, first guess at the structure, which DFT may not use (32 atoms): 9 s on 4 vCPUs (AMD EPYC).", "r²SCAN+U single point, 58 runs (spin-polarised): from 40 s (32 atoms, 24 k-points, light settings) to 11 min (32 atoms, 100 k-points) on 16 vCPUs, summing to 2.5 h.", "r²SCAN+U single point, 2 runs (32 atoms, 12 k-points, spin-polarised, light settings): 1.8 to 4.4 min each on 4 vCPUs (Intel Xeon).", "r²SCAN+U search for the lowest filling of the orbitals, 2 runs (32 atoms, spin-polarised, light settings): 3.2 min (9 k-points) and 15 min (12 k-points) on 4 vCPUs (Intel Xeon).", "r²SCAN+U relaxation (32 atoms, 24 k-points, spin-polarised, 8 steps): 7.4 min on 16 vCPUs (Intel Xeon).", "r²SCAN+U single point with band energies, 3 runs (32 atoms, spin-polarised): from 1.7 min (16 k-points, bands at 12 k-points) to 5.1 min (100 k-points, bands at 65 k-points) on 16 vCPUs (Intel Xeon), summing to 11 min.", "r²SCAN+U+SOC single point with band energies (32 atoms, 16 k-points, bands at 12 k-points): 16 min on 16 vCPUs (Intel Xeon).", "Together these used 51 vCPU-hours."]}}